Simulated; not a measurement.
{"formula": "LaMgGa3", "space_group": "Cmcm", "property": "plasma frequency and Fermi velocity", "method": {"name": "r²SCAN", "program": "The DFT code and BoltzTraP2 26.3.1", "known_error": "In our tests on 28 metals, its plasma frequencies missed the measured ones by 13% in the median and were mostly too high, most of all in the magnets Fe and FeSn, at 1.7 and 2.6 times the measured."}, "notes": ["BoltzTraP2 interpolated the bands from 440 irreducible k-points. The sums over the Fermi surface are at 300 K, without spin–orbit coupling. The plasma frequency is Drude's, unscreened. All electrons are taken to have one mean free path λ, which isn't calculated. Correlations that make electrons heavier are left out."], "caution": "The crystal's structure or ground state is in some doubt; see the notes after the results.", "structure": {"cell": {"a": 4.364, "b": 24.325, "c": 4.245}, "sites": [["La", "4c", 0, 0.0783, 0.25], ["Mg", "4c", 0, 0.7946, 0.25], ["Ga", "4c", 0, 0.3722, 0.25], ["Ga", "4c", 0, 0.4747, 0.25], ["Ga", "4c", 0, 0.6831, 0.25]], "relaxed_in": "r²SCAN", "starting_structure": "a calculated one from the Alexandria database"}, "values": {"plasma_frequency_eV": 3.72, "rms_fermi_velocity_1e5_m_per_s": 5.03, "resistivity_times_mean_free_path_1e-16_ohm_m2": 19.3, "lowest_plasma_frequency_eV": 2.51, "highest_plasma_frequency_eV": 4.29, "resistivity_times_mean_free_path_along_best_axis_1e-16_ohm_m2": 15.4, "resistivity_times_mean_free_path_along_worst_axis_1e-16_ohm_m2": 34.0}, "ground_state": {"method": "r²SCAN", "program": "dft", "energy_above_hull_meV_per_atom": 13, "magnetic_order": "none"}, "notes_on_the_results": {"notes": ["The plasma frequency is 4.29 eV along a, 4.11 along c and 2.51 along b, with a root mean square of 3.72. On their own k-mesh, these sums have 0.47 states per eV and atom at the Fermi level.", "The resistivity times λ is 15.4 × 10⁻¹⁶ Ω m² along a, 16.3 along c and 34.0 along b, with a harmonic mean of 19.3.", "The remaining notes are on the crystal's structure and ground state.", "Another structure of this formula, one from Alexandria in space group I-4m2, lies 7 meV per atom below the crystal."]}, "run_times": {"this_property": ["r²SCAN single point with band energies, 5 runs (10 atoms, 243 k-points): from 9 s (bands at 75 k-points) to 21 s (bands at 320 k-points) on 16 vCPUs, summing to 70 s.", "BoltzTraP2, band interpolation and Boltzmann transport, 3 runs (10 atoms, 5 bands): from 3 s (75 irreducible k-points) to 5 s (440 irreducible k-points) on 4 vCPUs (Intel Xeon), summing to 12 s.", "Together these used 19 vCPU-minutes."]}}